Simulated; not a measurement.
{"formula": "Sr2CuAg3", "space_group": "Fmmm", "property": "plasma frequency and Fermi velocity", "method": {"name": "r²SCAN", "program": "The DFT code and BoltzTraP2 26.3.1", "known_error": "In our tests on 28 metals, its plasma frequencies missed the measured ones by 13% in the median and were mostly too high, most of all in the magnets Fe and FeSn, at 1.7 and 2.6 times the measured."}, "notes": ["BoltzTraP2 interpolated the bands from 2116 irreducible k-points. The sums over the Fermi surface are at 300 K, without spin–orbit coupling. The plasma frequency is Drude's, unscreened. All electrons are taken to have one mean free path λ, which isn't calculated. Correlations that make electrons heavier are left out."], "structure": {"cell": {"a": 8.251, "b": 9.272, "c": 16.038}, "sites": [["Sr", "8f", 0.25, 0.25, 0.25], ["Sr", "8g", 0.2492, 0, 0], ["Cu", "8i", 0, 0, 0.3336], ["Ag", "8i", 0, 0, 0.1721], ["Ag", "16m", 0, 0.2419, 0.4139]], "relaxed_in": "r²SCAN", "starting_structure": "a calculated one from the Alexandria database"}, "values": {"plasma_frequency_eV": 4.75, "rms_fermi_velocity_1e5_m_per_s": 7.92, "resistivity_times_mean_free_path_1e-16_ohm_m2": 18.2, "lowest_plasma_frequency_eV": 4.02, "highest_plasma_frequency_eV": 5.16, "resistivity_times_mean_free_path_along_best_axis_1e-16_ohm_m2": 15.7, "resistivity_times_mean_free_path_along_worst_axis_1e-16_ohm_m2": 24.6}, "ground_state": {"method": "r²SCAN", "program": "dft", "energy_above_hull_meV_per_atom": 39, "magnetic_order": "none"}, "notes_on_the_results": {"notes": ["The plasma frequency is 5.16 eV along c, 4.99 along b and 4.02 along a, with a root mean square of 4.75. On their own k-mesh, these sums have 0.35 states per eV and atom at the Fermi level.", "The resistivity times λ is 15.7 × 10⁻¹⁶ Ω m² along c, 16.5 along b and 24.6 along a, with a harmonic mean of 18.2."]}, "run_times": {"this_property": ["r²SCAN single point with band energies, 12 runs (12 atoms, 189 k-points): from 13 s (bands at 54 k-points) to 54 s (bands at 705 k-points) on 16 vCPUs, summing to 8.4 min.", "BoltzTraP2, band interpolation and Boltzmann transport, 5 runs (12 atoms, 6 bands): from 4 s (54 irreducible k-points) to 26 s (2,116 irreducible k-points) on 4 vCPUs (AMD EPYC), summing to 57 s.", "Together these used 2.3 vCPU-hours."]}}